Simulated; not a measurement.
{"formula": "CaMgAu2Ga", "space_group": "I-4m2", "property": "orbital make-up of the electronic states", "method": {"name": "r²SCAN, with Löwdin's projections of the states", "program": "our DFT code", "known_error": "In our tests on 61 crystals, our DFT code and VASP agreed within 0.05 eV on a centre and 1 point on a share nine times in ten, but another choice of orbitals often changes a share by 10 to 60% of itself, and typically moves a centre by 0.1 eV, or by 0.3 for an early metal's d and 0.7 for a metal's p."}, "notes": ["Our DFT code projects the states on free atoms' orbitals, made orthogonal by Löwdin's method, and our own script averages over energy, so counts and shares are approximate.", "A shell's centre is the mean energy of the middle 80% of its filled states, over all its element's atoms, and its marks are the means around their 10% and 90% points. Its count includes its share of the bonds, so a formally empty shell has one too.", "Energies are from the Fermi level, and states are counted down to −12 eV, or −17 for Ga 4s and Ga 4p. A shell may have gaps between its marks, so its centre is a mean and needn't be a level. Weight in a distant band can pull a mark far out, and the centre too.", "Densities of states are of both spins, and are converged to about 5%, except beside narrow peaks and in dips. Those at the Fermi level are averaged over about 0.1 eV, so beside a steep edge they take in its tail.", "The rest of the states lies in shells that aren't named, such as most elements' outer s, or in no orbital, as between the atoms. Most metals' empty p shells aren't projected on, so their neighbours' counts and shares take in part of that weight.", "The empty d shell of Ca is projected on for the shares, and not for the counts.", "The d shell of Ca is wide enough to take in part of the neighbours' states, so its weight at the Fermi level can be too high.", "These states are calculated without spin–orbit coupling, which would split Au 5d."], "structure": {"cell": {"a": 4.155, "c": 12.208}, "sites": [["Ca", "2a", 0, 0, 0], ["Mg", "2c", 0, 0.5, 0.25], ["Au", "4e", 0, 0, 0.3878], ["Ga", "2d", 0, 0.5, 0.75]], "relaxed_in": "r²SCAN", "starting_structure": "a calculated one from the Alexandria database"}, "values": {"filled_shells": {"Au 5d": {"electrons_per_atom": 9.7, "centre_eV": -5.11, "lower_mark_eV": -6.0, "upper_mark_eV": -4.1}, "Ga 4s": {"electrons_per_atom": 1.6, "centre_eV": -6.32, "lower_mark_eV": -8.9, "upper_mark_eV": -1.6}, "Ga 4p": {"electrons_per_atom": 2.9, "centre_eV": -3.14, "lower_mark_eV": -6.3, "upper_mark_eV": -0.4}}, "states_at_the_fermi_level_per_eV_per_atom": 0.47, "mean_states_per_eV_per_atom_in_ranges_from_the_fermi_level": {"−1.5 to 0 eV": 0.38, "−0.3 to 0 eV": 0.42, "0 to 0.3 eV": 0.48, "0 to 1.5 eV": 0.43}, "shares_at_the_fermi_level_percent": {"Ga 4p": 29, "Ca 3d": 23, "Au 5d": 7, "Ga 4s": 3, "the rest": 37}, "states_at_the_fermi_level_per_eV_per_atom_of_its_element": {"Ca 3d": 0.55, "Au 5d": 0.084, "Ga 4s": 0.076, "Ga 4p": 0.69}}, "ground_state": {"method": "r²SCAN", "program": "our DFT code", "energy_above_hull_meV_per_atom": 69, "magnetic_order": "none"}, "notes_on_the_results": {"notes": ["Within 1.5 eV of the Fermi level the density of states, per eV and atom and averaged over about 0.1 eV, is highest (0.50) at +0.75 eV. It stays above half of that from −1.68 to +1.48 eV, which reaches beyond those 1.5 eV. Within 1.5 eV of the Fermi level it is lowest (0.24) at the upper end of that range."]}, "run_times": {"this_property": ["Our DFT code, r²SCAN single point with density of states, 2 runs (5 atoms, 9×9×9 k-mesh, 17×17×17 k-mesh for the density of states): 19 to 22 s each on 16 vCPUs (AMD EPYC).", "Of these, the runs added for the analysis of the shells (methods run: r²SCAN) used 5.1 vCPU-minutes.", "Of these, the runs added for the analysis of the Fermi level (methods run: r²SCAN) used 5.9 vCPU-minutes.", "A calculation may also rest on runs that weren't added for it."]}}